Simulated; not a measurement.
{"formula": "Zr2Ru5ZnSi2", "space_group": "P4/mbm", "property": "orbital make-up of the electronic states", "method": {"name": "r²SCAN, with Löwdin's projections of the states", "program": "our DFT code", "known_error": "In our tests on 61 crystals, our DFT code and VASP agreed within 0.05 eV on a centre and 1 point on a share nine times in ten, but another choice of orbitals often changes a share by 10 to 60% of itself, and typically moves a centre by 0.1 eV, or by 0.3 for an early metal's d and 0.7 for a metal's p."}, "notes": ["Our DFT code projects the states on free atoms' orbitals, made orthogonal by Löwdin's method, and our own script averages over energy, so counts and shares are approximate.", "A shell's centre is the mean energy of the middle 80% of its filled states, over all its element's atoms, and its marks are the means around their 10% and 90% points. Its count includes its share of the bonds, so a formally empty shell has one too.", "In our tests against measurement (in arXiv:1505.05245 and arXiv:2007.11150), r²SCAN put the d states of Zn and Cd 1.6 to 3.2 eV too high.", "Energies are from the Fermi level, and states are counted down to −12 eV, or −17 for Zr 4d, Zn 3d and Si 3p. A shell may have gaps between its marks, so its centre is a mean and needn't be a level. Weight in a distant band can pull a mark far out, and the centre too.", "Densities of states are of both spins, and are converged to about 5%, except beside narrow peaks and in dips. Those at the Fermi level are averaged over about 0.1 eV, so beside a steep edge they take in its tail.", "The rest of the states lies in shells that aren't named, such as most elements' outer s, or in no orbital, as between the atoms. Most metals' empty p shells aren't projected on, so their neighbours' counts and shares take in part of that weight."], "values": {"filled_shells": {"Zr 4d": {"electrons_per_atom": 2.9, "centre_eV": -2.57, "lower_mark_eV": -5.5, "upper_mark_eV": -0.6}, "Ru 4d": {"electrons_per_atom": 7.5, "centre_eV": -2.46, "lower_mark_eV": -5.1, "upper_mark_eV": -0.6}, "Zn 3d": {"electrons_per_atom": 9.9, "centre_eV": -6.72, "lower_mark_eV": -6.9, "upper_mark_eV": -6.2}, "Si 3p": {"electrons_per_atom": 2.7, "centre_eV": -4.38, "lower_mark_eV": -6.2, "upper_mark_eV": -1.7}}, "states_at_the_fermi_level_per_eV_per_atom": 0.48, "mean_states_per_eV_per_atom_in_ranges_from_the_fermi_level": {"−1.5 to 0 eV": 0.96, "−0.3 to 0 eV": 0.63, "0 to 0.3 eV": 0.41, "0 to 1.5 eV": 0.45}, "shares_at_the_fermi_level_percent": {"Ru 4d": 60, "Zr 4d": 19, "Si 3p": 5, "Zn 3d": 1, "the rest": 15}, "states_at_the_fermi_level_per_eV_per_atom_of_its_element": {"Zr 4d": 0.46, "Ru 4d": 0.58, "Zn 3d": 0.041, "Si 3p": 0.11}}, "structure": {"cell": {"a": 9.644, "c": 3.22}, "sites": [["Zr", "4g", 0.1725, 0.6725, 0], ["Ru", "2c", 0, 0.5, 0.5], ["Ru", "8j", 0.0657, 0.2077, 0.5], ["Zn", "2a", 0, 0, 0], ["Si", "4g", 0.3709, 0.8709, 0]], "relaxed_in": "r²SCAN", "starting_structure": "a calculated one from the Alexandria database"}, "ground_state": {"method": "r²SCAN", "program": "our DFT code", "energy_above_hull_meV_per_atom": 25, "magnetic_order": "none"}, "notes_on_the_results": {"notes": ["Within 1.5 eV of the Fermi level the density of states, per eV and atom and averaged over about 0.1 eV, is highest (1.22) at −1.30 eV. Within 1.5 eV of the Fermi level it is lowest (0.22) at +0.80 eV."]}, "run_times": {"this_property": ["Our DFT code, r²SCAN single point with density of states (20 atoms, 176 k-points, 980-point k-mesh for the density of states): 32 s on 16 vCPUs (AMD EPYC)."]}}